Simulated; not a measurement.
{"film": "amorphous In–Sn–Zn oxide (In:Sn:Zn = 1:1:1)", "defect": "a proton", "series": "Protons in whole cells of amorphous oxides, from film to film", "method": "Plane-wave PAW DFT in our DFT code, at the one k-point (¼, ¼, ¼) and at the film's own fixed lattice. r²SCAN found the structures, with the middle of a smooth cutoff at 330 eV in the searches and then at 540 eV. HSE06, DD-PBE0 and HISS are single points at those structures, at 510 eV. DD-PBE0 has 1/ε∞ = 0.256 of exact exchange, by the film's calculated ε∞, and HISS is a double range-separated hybrid. An even number of electrons was relaxed without spin, and then tested for a lower magnetic state in r²SCAN, but not in the hybrids. \"HSE06, relaxed\" has each structure converged again in HSE06. The search alone was at the k-point (½, ½, ½). A site is named by the metals about its O in the perfect film. The proton was relaxed from three starts on every O, and from more on the lower ones, with no anneal of the film. The hydride was relaxed in holes throughout the cell, and again about the lowest. A minimum or a hop wasn't kept if its atoms that move over 0.5 Å are 20 or more, and form a chain across the cell, and so join their own images. A glass can relax for good when it's disturbed. So at low or limiting minima the defect was undone and the film relaxed, and any gain of over 0.05 eV was added back there, and at each minimum that is nearer to that film than to the first. That test can miss a gain, so a low site may still owe some of its depth to one. It can also find a gain that a form hadn't taken, which puts that form too high. H⁻ was also searched at a few single sites of the same cell, at (¼, ¼, ¼) and with its hops. The lowest of those forms count too where, after tests for a chain and for a gain, they lie clearly under the others in r²SCAN or in a hybrid's single point. At −1, H was also searched throughout the cell as a hydroxyl beside two electrons that metals trap, mostly by drawing two metals together as the O between them made way, or by making room for a lone pair on any Sn, Sb or Ge. That search was at (¼, ¼, ¼), and passed over any form whose undoing left the glass itself lower. Each such form has its own correction for images. It had no hops, so how fast it arises is unknown. Hops between those minima were then tried in rounds, the likeliest to carry the flow first, by nudged elastic bands or from guessed saddles, and each saddle was converged and relaxed down both sides. It gets the lesser of their gains, and lies no lower than either. A converged elastic band also joins its own ends, at its top, and a low one that failed to was run longer, with twice the images. A band can step over a narrow saddle or a gain, or pass through a minimum or a hop that spans the cell, and so may join its ends too low. The search paired only minima whose O lie within 3.5 Å in the perfect film, and tried at most two hops between two O. But the film can shift two O together, so a last stage also allowed pairs whose O lie further apart, and any hop that was guessed to be low. It tried those that were likely to lower the way across, in up to six rounds. The long-range barrier is the top of the lowest way that was found from a site to its own periodic image, over the cell's lowest site, without the zero-point energy. The diffusivity D is that of one defect in equilibrium on the whole periodic network, as the mean of three axes. The search aims at the lowest way in any direction, so D is often that of one channel, which repeats from cell to cell. Rates are from harmonic transition-state theory with quantum modes and no thermal expansion, times Skodje and Truhlar's tunnelling factor for a parabolic barrier. A prefactor is one saddle's rate divided by exp(−barrier/kT), so it includes the zero-point energy, which the barrier leaves out. Every method's rate has r²SCAN's prefactor, in which any other mode within 15 cm⁻¹ of zero counts as 15. The modes are the whole cell's, at the search's settings. A site's share of the time includes its vibrations' free energy, and a rate from the lowest site counts only for that site's share. Only the sites and saddles that matter most were converged at 540 eV, and have their own hybrids and modes. The rest keep the search's energies, moved as those moved on average, though a hybrid can reorder them by a few tenths of an eV. A step's free energy is never taken as lower than that of either end. Where unconverged minima more than halved D in that way, the weightiest were converged too. A missed hop would make D too low, and a missed deeper site too high. A real film also has rarer and deeper sites than one cell, and other defects that trap, so fewer defects should move more slowly there. A formation energy has the Fermi level at the same method's conduction edge, with the atoms at rest, counts O from ½O₂ and H from ½H₂, and has Kumagai and Oba's correction for a charge's images, as the mean over the cell's converged structures at that charge. The level is the Fermi level at which the lowest forms that were found at the two charges tie, wherever they lie in the cell. It's counted from that edge, so one in the gap is negative. D at the edge is for the Fermi level at the conduction edge, if the proton freely becomes the cell's lowest hydride or, where that was searched, its lowest hydroxyl beside two trapped electrons, which are assumed not to move. It counts H's own three modes in each. A hydride can in fact hop, which may raise it by several decades where the (+1/−1) level is in the gap, while a lower form at −1 would lower it. A metal counts as bonded to O and to H within 2.65 and 2.45 Å for In, 2.6 and 2.35 Å for Sn and 2.5 and 2.25 Å for Zn. A bond to O is broken or made if it passes that by 0.15 Å on both sides.", "film's_making": "The film is modelled by 6 cubic and periodic cells of 150 atoms, with no surface and no hydrogen of their own. They're fully oxidised (In at +3, Sn at +4, Zn at +2), so no cation dopes them, and they have no carriers. A learned potential cooled each from a melt, at 30 K/ps from 1,900 to 700 K, at no pressure. Its cations began mixed at random, and cells so small can't show whether they would separate. 1 more of this film's cells was dropped for beginning to crystallise. r²SCAN relaxed the cells to zero pressure, though a cube keeps a shear stress, mostly of 1 to 2 GPa, and aged them: it put a vacancy (neutral, and +2) or a proton at each O, or a hydride beside each metal atom, relaxed, undid that and relaxed again, and kept forms that were over 0.04 eV lower with no O–O or metal–metal bond. A wider search can still find lower ones. A sputtered or ALD film isn't made so, and its structure may differ.", "known_errors": "The following tests are of the same methods in amorphous In–Ga–Zn oxides, and not in this film. In six cells of different compositions, r²SCAN's search went on with more starts at every O and about 70% more hops, but within its limits on which minima it pairs. That moved the barrier by at most 0.04 eV (3%), and D at 300 °C by at most 0.4 of a decade. An anneal by a learned potential, of 32 ps at up to 900 K, then led to a deeper site in two, by 0.12 and 0.18 eV (9 and 15% of the barrier, and about a decade in D), or in all six, by up to 0.5, if changes that span the cell count. In 14 cells the lowest site and the two weightiest saddles were converged again in a cell eight times as large, in r²SCAN at the lower cutoff and with no new search. The heights of 27 saddles moved by 0.12 eV (root mean square; 9% of the mean barrier), and by up to 0.3, while 1 didn't converge. None of those cells was of lowered density. Some of a site's depth in a hybrid may be a gain of the film's that r²SCAN lacks. The remaining tests were of single hops in such films. At the full cutoff and with opposite finite differences, 12 hops' r²SCAN prefactors moved by 0.08 of a decade (root mean square; 20%), but the harmonic approximation itself wasn't tested. At the same structures, 31 r²SCAN barriers differed in VASP by 0.05 eV (root mean square; 6%). Against the RPA at the same structures, 36 barriers of defects with H were on average 12% lower in r²SCAN, and 7 to 8% in HSE06 and DD-PBE0, while HISS's scattered by 12%. For 24 of bare vacancies, the root mean square difference was 5% in HSE06 and DD-PBE0, 10% in r²SCAN and 14% in HISS.", "lab_check": "Nothing that this method gives for defects in this film has been checked against measurements. Against six measured amorphous oxides with Sn or Mg, HSE06's gaps were on average 31% too narrow, and HISS's and DD-PBE0's 12 and 15% off (root mean squares). What follows is of the same method in oxides of In, Ga and Zn alone. For H⁺ in crystalline In₂O₃, HSE06's diffusivity at 450 °C was 6 times the measured one, within our bar of 30 times, but its activation energy was 44% (0.21 eV) too high, which misses our bar of 25%. In amorphous InGaZnO₄, HSE06's diffusivity (a geometric mean of eight cells) was off from four measured ones by a factor of 12 (from the logarithms' root mean square), within the bar of 30, being about 12 times too low at 100 °C and 19 times too high at 400. Its activation energy was 54% (0.44 eV) over the slope through those four, which misses the bar of 25%, and the other methods' were 46 to 68% over. The search was widened after the first comparison, in which HSE06 had a factor of 14 and 61%. The four are from one study, by way of a later paper's figure, of films rich in H whose ratio we took to be 1:1:1, and don't lie on one line: deuterium's slope up to 200 °C is 0.89 eV, and H's from 300 °C is 1.29. In crystalline ZnO, where we set no bar as measured slopes disagree, HSE06's diffusivity at 300 °C was about 85 times two measured ones, which traps may lower. Models of films' anneals and transistors' drift that were built on like calculations have missed their tests against measurements.", "cell": {"name": "cell 4", "atoms": "In20 Sn20 Zn20 O90", "side_Å": 12.32, "film's_density_g/cm³": 6.49, "defects_per_cm³": "5e+20"}, "search": "408 relaxations and 373 tried hops (13 of them in the last stage) gave 307 minima and 326 saddles that were kept. Of those, 6 sites and 16 tops were converged at 540 eV and kept, which in r²SCAN at 300 °C have 99% of the defect's time and 78% of the resistance. The main ones are given.", "lowest_sites": [{"site": "O 131 (In3Zn)", "hydrogen": [{"nearest_O_Å": 0.985, "next_O_Å": 1.79, "between_those_O_Å": 2.73, "nearest_O's_metals": "In at 2.13 Å (6 O), In at 2.21 Å (6 O), In at 2.24 Å (6 O)", "Bader_charge_e": 0.63}], "film's_change": {"furthest_move": "Zn by 1.84 Å", "move_over_0.5_Å": "1 Zn", "bonds_broken": "3 Zn–O", "bonds_made": "3 Zn–O"}, "over_the_lowest_eV": {"r²SCAN": 0.0, "HSE06": 0.03, "DD-PBE0": 0.03, "HISS": 0.12, "HSE06, relaxed": 0.03}, "share_of_the_defect's_time_in_r²SCAN": {"100 °C": "10%", "400 °C": "11%"}}, {"site": "O 109 (SnZn2)", "hydrogen": [{"nearest_O_Å": 0.993, "next_O_Å": 1.75, "between_those_O_Å": 2.73, "nearest_O's_metals": "Sn at 2.11 Å (6 O), Zn at 2.12 Å (5 O), Zn at 2.22 Å (5 O)", "Bader_charge_e": 0.62}], "film's_change": {"furthest_move": "O by 0.25 Å"}, "over_the_lowest_eV": {"r²SCAN": 0.01, "HSE06": 0.04, "DD-PBE0": 0.04, "HISS": 0.11, "HSE06, relaxed": 0.04}, "share_of_the_defect's_time_in_r²SCAN": {"100 °C": "12%", "400 °C": "15%"}}, {"site": "O 131 (In3Zn)", "hydrogen": [{"nearest_O_Å": 1.059, "next_O_Å": 1.39, "between_those_O_Å": 2.44, "nearest_O's_metals": "In at 2.15 Å (6 O), In at 2.17 Å (7 O), In at 2.23 Å (6 O)", "Bader_charge_e": 0.64}], "film's_change": {"furthest_move": "Zn by 1.63 Å", "move_over_0.5_Å": "1 Zn, 2 O and 1 In", "bonds_broken": "3 In–O and 2 Zn–O", "bonds_made": "1 In–O and 2 Zn–O"}, "over_the_lowest_eV": {"r²SCAN": 0.02, "HSE06": 0.0, "DD-PBE0": 0.0, "HISS": 0.05, "HSE06, relaxed": 0.0}, "share_of_the_defect's_time_in_r²SCAN": {"100 °C": "45%", "400 °C": "32%"}}, {"site": "O 144 (In2Zn2)", "hydrogen": [{"nearest_O_Å": 1.06, "next_O_Å": 1.38, "between_those_O_Å": 2.44, "nearest_O's_metals": "Zn at 2.04 Å (5 O), Zn at 2.04 Å (4 O), In at 2.16 Å (5 O)", "Bader_charge_e": 0.64}], "film's_change": {"furthest_move": "Zn by 1.73 Å", "move_over_0.5_Å": "1 Zn, 1 O and 1 In", "bonds_broken": "2 In–O and 2 Zn–O", "bonds_made": "3 Zn–O"}, "over_the_lowest_eV": {"r²SCAN": 0.05, "HSE06": 0.06, "DD-PBE0": 0.06, "HISS": 0.18, "HSE06, relaxed": 0.04}, "share_of_the_defect's_time_in_r²SCAN": {"100 °C": "32%", "400 °C": "34%"}}, {"site": "O 137 (In2SnZn)", "hydrogen": [{"nearest_O_Å": 0.98, "next_O_Å": 1.77, "between_those_O_Å": 2.66, "nearest_O's_metals": "Zn at 2.01 Å (4 O), Sn at 2.11 Å (6 O)", "Bader_charge_e": 0.62}], "film's_change": {"furthest_move": "In by 1.34 Å", "move_over_0.5_Å": "1 In and 1 O", "bonds_broken": "2 In–O", "bonds_made": "2 In–O"}, "over_the_lowest_eV": {"r²SCAN": 0.08, "HSE06": 0.06, "DD-PBE0": 0.05, "HISS": 0.0, "HSE06, relaxed": 0.06}, "share_of_the_defect's_time_in_r²SCAN": {"100 °C": "1%", "400 °C": "3%"}}], "lowest_way_across_in_r²SCAN": {"steps": 18, "sites": "O 90 (InSn2), O 137 (In2SnZn), O 143 (InSnZn), O 131 (In3Zn), O 66 (Sn2Zn), O 71 (InSnZn), O 90 (InSn2)"}, "limiting_steps": [{"step": "the film rearranges about the defect", "top": "a saddle", "sites": ["InSn2"], "H_moves_Å": 0.27, "film's_change": {"furthest_move": "O by 0.95 Å", "move_over_0.5_Å": "2 O and 1 Sn", "bonds_broken": "1 In–O, 1 Sn–O and 1 Zn–O", "bonds_made": "1 In–O and 1 Sn–O"}, "hydrogen": [{"nearest_O_Å": 0.984, "next_O_Å": 2.11, "between_those_O_Å": 2.68, "nearest_O's_metals": "In at 2.20 Å (5 O), Sn at 2.20 Å (6 O)", "Bader_charge_e": 0.61}], "atoms_within_3.5_Å_of_the_moving_H_xyz": "H 0.00 0.00 0.00; O 0.93 -0.32 -0.03; O -0.33 1.66 1.26; O -2.23 -0.10 0.20; Sn 1.64 1.29 1.30; In 0.58 -2.35 0.75; O 0.57 -0.48 -2.85; Sn 1.75 1.03 -2.15; O -0.61 -1.90 2.32; O 2.37 1.88 -0.48; In -2.26 2.05 0.59; O -0.85 -2.95 -0.81; O 1.23 0.30 2.99; O 0.19 2.21 -2.38; In -2.47 -0.83 2.18; Sn 0.38 -2.50 -2.35", "imaginary_wavenumber_cm⁻¹": 81, "over_the_lowest_site_eV": {"r²SCAN": 1.21, "HSE06": 1.29, "DD-PBE0": 1.29, "HISS": 1.38, "HSE06, relaxed": 1.27}, "prefactor_from_r²SCAN's_lowest_site_THz": {"100 °C": 87.0, "200 °C": 93.0, "300 °C": 97.0, "400 °C": 99.0}, "share_of_the_network's_resistance_in_r²SCAN": {"100 °C": "29%", "400 °C": "13%"}, "sets_the_barrier_in": ["r²SCAN", "HSE06", "DD-PBE0", "HISS", "HSE06, relaxed"]}, {"step": "the proton moves to another O", "top": "a saddle", "sites": ["InSnZn", "In2Zn2"], "H_moves_Å": 3.04, "film's_change": {"furthest_move": "Zn by 0.74 Å", "move_over_0.5_Å": "1 Zn", "bonds_broken": "1 In–O and 1 Zn–O", "bonds_made": "1 Zn–O"}, "hydrogen": [{"nearest_O_Å": 1.207, "next_O_Å": 1.27, "between_those_O_Å": 2.47, "nearest_O's_metals": "Zn at 2.15 Å (5 O), Zn at 2.16 Å (5 O), In at 2.17 Å (6 O), In at 2.63 Å (6 O)", "Bader_charge_e": 0.59}], "atoms_within_3.5_Å_of_the_moving_H_xyz": "H 0.00 0.00 0.00; O 0.25 1.18 0.04; O -0.26 -1.24 -0.06; Zn 2.02 0.10 -0.56; Sn -2.01 -0.95 0.89; O 1.04 -0.29 -2.16; O -2.36 0.29 -0.72; In -0.93 0.59 -2.23; O 2.43 -0.76 1.12; In -1.06 2.20 1.44; O -1.63 0.39 2.34; Zn 0.85 2.82 -1.21; In -0.33 -2.59 -1.82; In 1.90 0.30 2.77; O -1.13 2.74 -1.81", "imaginary_wavenumber_cm⁻¹": 1034, "over_the_lowest_site_eV": {"r²SCAN": 1.38, "HSE06": 1.48, "DD-PBE0": 1.48, "HISS": 1.66}, "prefactor_from_r²SCAN's_lowest_site_THz": {"100 °C": 9500.0, "200 °C": 3400.0, "300 °C": 1900.0, "400 °C": 1300.0}, "share_of_the_network's_resistance_in_r²SCAN": {"100 °C": "20%", "400 °C": "12%"}, "notes": ["Here, a run in relaxed HSE06 failed."]}, {"step": "the proton turns on its O", "top": "a saddle", "sites": ["In3Zn"], "H_moves_Å": 2.33, "film's_change": {"furthest_move": "O by 1.09 Å", "move_over_0.5_Å": "1 O", "bonds_broken": "2 In–O", "bonds_made": "1 In–O"}, "hydrogen": [{"nearest_O_Å": 0.97, "next_O_Å": 2.21, "between_those_O_Å": 2.77, "nearest_O's_metals": "In at 2.11 Å (6 O), In at 2.13 Å (5 O)", "Bader_charge_e": 0.56}], "atoms_within_3.5_Å_of_the_moving_H_xyz": "H 0.00 0.00 0.00; O 0.74 -0.54 -0.32; O 0.52 1.59 1.44; O -1.84 -0.88 -1.00; In 1.52 -0.66 1.63; In -0.15 -0.68 -2.25; Zn -1.16 1.14 2.30; O -0.24 -0.61 2.79; In -2.75 0.99 -0.75; Zn 0.83 2.98 -0.98; O 2.37 1.85 -1.25; O 0.48 1.19 -3.09; O -2.75 1.61 1.31; O -1.14 3.09 -1.02", "imaginary_wavenumber_cm⁻¹": 425, "over_the_lowest_site_eV": {"r²SCAN": 1.16, "HSE06": 1.26, "DD-PBE0": 1.26, "HISS": 1.36, "HSE06, relaxed": 1.26}, "prefactor_from_r²SCAN's_lowest_site_THz": {"100 °C": 41.0, "200 °C": 43.0, "300 °C": 44.0, "400 °C": 46.0}, "share_of_the_network's_resistance_in_r²SCAN": {"100 °C": "16%", "400 °C": "13%"}}], "long-range_barrier_eV": {"r²SCAN": 1.21, "HSE06": 1.29, "DD-PBE0": 1.29, "HISS": 1.38, "HSE06, relaxed": 1.27}, "its_range_across_methods": {"eV": 0.17, "percent_of_their_mean": 13}, "that_barrier_plus_the_lowest_site's_formation_energy_eV": {"r²SCAN": -0.37, "HSE06": -0.19, "DD-PBE0": 0.14, "HISS": 0.22, "HSE06, relaxed": -0.14}, "level_(+1/−1)_between_the_lowest_forms,_with_H⁻_alone_at_−1,_from_the_conduction_edge_eV": {"r²SCAN": 1.42, "HSE06": 1.28, "DD-PBE0": 0.95, "HISS": 0.89, "HSE06, relaxed": 1.23}, "that_level_with_the_lower_of_H⁻_and_a_hydroxyl_beside_two_trapped_electrons_eV": {"r²SCAN": 1.03, "HSE06": 0.81, "DD-PBE0": 0.48, "HISS": 0.43, "HSE06, relaxed": 0.76}, "methods_agree_on_that_one's_sign": true, "note_on_it": "In r²SCAN it rests on a shallow trap, whose electrons the band may take in a larger cell.", "diffusivity": {"100 °C": {"log10_of_D_in_cm²/s": {"r²SCAN": -17.8, "HSE06": -18.9, "DD-PBE0": -18.9, "HISS": -19.7, "HSE06, relaxed": -18.8}, "range_in_decades": 1.9, "log10_of_D_at_the_edge": "the same", "proton's_over_deuteron's_in_r²SCAN": 1.1}, "200 °C": {"log10_of_D_in_cm²/s": {"r²SCAN": -14.3, "HSE06": -15.1, "DD-PBE0": -15.1, "HISS": -15.8, "HSE06, relaxed": -15.1}, "range_in_decades": 1.4, "log10_of_D_at_the_edge": "the same", "proton's_over_deuteron's_in_r²SCAN": 1.1}, "300 °C": {"log10_of_D_in_cm²/s": {"r²SCAN": -12.1, "HSE06": -12.7, "DD-PBE0": -12.7, "HISS": -13.2, "HSE06, relaxed": -12.6}, "range_in_decades": 1.2, "log10_of_D_at_the_edge": "the same", "proton's_over_deuteron's_in_r²SCAN": 1.1}, "400 °C": {"log10_of_D_in_cm²/s": {"r²SCAN": -10.5, "HSE06": -10.9, "DD-PBE0": -11.0, "HISS": -11.4, "HSE06, relaxed": -10.9}, "range_in_decades": 0.9, "log10_of_D_at_the_edge": "the same", "proton's_over_deuteron's_in_r²SCAN": 1.2}}, "Arrhenius_fit_of_D": {"activation_energy_eV": {"r²SCAN": 1.21, "HSE06": 1.32, "DD-PBE0": 1.32, "HISS": 1.37, "HSE06, relaxed": 1.31}, "log10_of_D0_in_cm²/s": {"r²SCAN": -1.5, "HSE06": -1.1, "DD-PBE0": -1.1, "HISS": -1.2, "HSE06, relaxed": -1.1}}, "notes": ["The defect was undone at 65 minima of charge +1, and the film gained under 0.05 eV at each.", "At 1 of these sites and saddles the modes failed, or didn't suit a minimum or a saddle, so the others' stand in.", "At 2 of the converged sites and tops the run in relaxed HSE06 failed or moved away, so the HSE06 single point stands in, plus the others' mean change on relaxing."], "run_times": ["rough r²SCAN relaxations of a search, in our DFT code, 71 runs (150 atoms): 33 to 317 s each on 4 vCPUs (AMD EPYC, Intel Xeon).", "rough r²SCAN searches for saddles, from guesses or nudged elastic bands, with their descents, in our DFT code, 370 runs (151 atoms): 94 to 2,849 s each on 4 vCPUs (AMD EPYC, Intel Xeon).", "r²SCAN relaxation and single point, in our DFT code, 6 runs (151 atoms): 209 to 418 s each on 8 vCPUs (AMD EPYC, Intel Xeon).", "single points in HSE06, DD-PBE0, HISS, with the search for lower states, in our DFT code, 22 runs (151 atoms): 37 to 64 s each on one H100.", "HSE06 relaxation and single point, in our DFT code, 6 runs (151 atoms): 21 to 35 s each on one H100.", "the whole cell's rough r²SCAN force constants, by finite differences, in our DFT code, 22 runs (151 atoms): 107 to 160 s each on one H100.", "r²SCAN saddle search and single point, in our DFT code, 16 runs (151 atoms): 143 to 435 s each on 8 vCPUs (AMD EPYC, Intel Xeon).", "HSE06 saddle search and single point, in our DFT code, 14 runs (151 atoms): 28 to 50 s each on one H100.", "the molecule H₂ in each method, in our DFT code (2 atoms): 73 s on one H200."]}